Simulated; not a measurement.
{"formula": "Cr6CN2", "space_group": "P-31m", "property": "plasma frequency and Fermi velocity", "method": {"name": "r²SCAN", "program": "The DFT code and BoltzTraP2 26.3.1", "known_error": "In our tests on 28 metals, its plasma frequencies missed the measured ones by 13% in the median and were mostly too high, most of all in the magnets Fe and FeSn, at 1.7 and 2.6 times the measured."}, "notes": ["BoltzTraP2 interpolated the bands from 2286 irreducible k-points. The sums over the Fermi surface are at 300 K, without spin–orbit coupling, averaged over magnetic domains. The plasma frequency is Drude's, unscreened. All electrons are taken to have one mean free path λ, which isn't calculated. Correlations that make electrons heavier are left out.", "These are the figures of the magnetic order that is given, and can change much with that order.", "The remaining notes are on the crystal's structure and ground state.", "r²SCAN can give a metal moments that are too large, or that the real one lacks, and can choose the wrong order.", "r²SCAN puts the magnetic metals Cr, Fe and Co too low in energy beside many of their compounds, so this crystal's energy above the hull may be too high."], "caution": "The crystal's structure or ground state is in some doubt; see the notes after the results.", "structure": {"cell": {"a": 4.874, "c": 4.533}, "sites": [["Cr", "6k", 0.338, 0, 0.2461], ["C", "1a", 0, 0, 0], ["N", "2d", "1/3", "2/3", 0.5]], "relaxed_in": "r²SCAN", "starting_structure": "a calculated one, made by putting other elements into a structure from the Materials Project or the Crystallography Open Database and relaxing it with the learned potential PET-OMat"}, "values": {"plasma_frequency_eV": 2.55, "rms_fermi_velocity_1e5_m_per_s": 2.68, "resistivity_times_mean_free_path_1e-16_ohm_m2": 21.4, "lowest_plasma_frequency_eV": 2.31, "highest_plasma_frequency_eV": 2.98, "resistivity_times_mean_free_path_along_best_axis_1e-16_ohm_m2": 16.0, "resistivity_times_mean_free_path_along_worst_axis_1e-16_ohm_m2": 25.8}, "ground_state": {"method": "r²SCAN", "program": "dft", "energy_above_hull_meV_per_atom": 93, "magnetic_order": "antiferromagnetic"}, "notes_on_the_results": {"notes": ["The plasma frequency is 2.31 eV in the ab plane and 2.98 along c, with a root mean square of 2.55. On their own k-mesh, these sums have 0.36 states per eV and atom at the Fermi level.", "The resistivity times λ is 25.8 × 10⁻¹⁶ Ω m² in the ab plane and 16.0 along c, with a harmonic mean of 21.4.", "The remaining notes are on the crystal's structure and ground state.", "A non-collinear magnetic order, of which none was calculated, is likely to be lower.", "In its magnetic order, a distortion strains the crystal by up to 1.0% and shifts atoms by up to 0.10 Å, which is averaged out in the structure that is given."]}, "run_times": {"this_property": ["r²SCAN single point with band energies, 11 runs (18 atoms, 448 k-points, spin-polarised): from 36 s (bands at 123 k-points) to 73 s (bands at 428 k-points) on 16 vCPUs (AMD EPYC), summing to 10 min.", "BoltzTraP2, band interpolation and Boltzmann transport, 4 runs (18 atoms, 16 bands): from 6 s (123 irreducible k-points) to 28 s (2,286 irreducible k-points) on 4 vCPUs (AMD EPYC), summing to 49 s.", "Together these used 2.8 vCPU-hours."]}}